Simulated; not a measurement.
{"film": "amorphous InGaZnO₄ of low density (5.53 g/cm³)", "defect": "a proton", "series": "Protons in whole cells of amorphous In–Ga–Zn oxides, from film to film", "method": "Plane-wave PAW DFT in our DFT code, at the one k-point (¼, ¼, ¼) and at the film's own fixed lattice. r²SCAN found the structures, with the middle of a smooth cutoff at 330 eV in the searches and then at 540 eV. HSE06, DD-PBE0 and HISS are single points at those structures, at 510 eV. DD-PBE0 has 1/ε∞ = 0.292 of exact exchange, by the film's calculated ε∞, and HISS is a double range-separated hybrid. An even number of electrons was relaxed without spin, and then tested for a lower magnetic state in r²SCAN, but not in the hybrids. \"HSE06, relaxed\" has each structure converged again in HSE06. The search alone was at the k-point (½, ½, ½). A site is named by the metals about its O in the perfect film. The proton was relaxed from three starts on every O, and from more on the lower ones, with no anneal of the film. The hydride was relaxed in holes throughout the cell, and again about the lowest. A minimum or a hop wasn't kept if its atoms that move over 0.5 Å are 20 or more, and form a chain across the cell, and so join their own images. A glass can relax for good when it's disturbed. So at low or limiting minima the defect was undone and the film relaxed, and any gain of over 0.05 eV was added back there, and at each minimum that is nearer to that film than to the first. That test can miss a gain, so a low site may still owe some of its depth to one. It can also find a gain that a form hadn't taken, which puts that form too high. H⁻ was also searched at a few single sites of the same cell, at (¼, ¼, ¼) and with its hops. The lowest of those forms count too where, after tests for a chain and for a gain, they lie clearly under the others in r²SCAN or in a hybrid's single point. At −1, H was also searched throughout the cell as a hydroxyl beside two electrons that metals trap, mostly by drawing two metals together as the O between them made way. That search was at (¼, ¼, ¼), and passed over any form whose undoing left the glass itself lower. Each such form has its own correction for images. It had no hops, so how fast it arises is unknown. The table's energies are r²SCAN single points at 540 eV on the search's structures. An O's lowest minimum may also be one that the search for hops came upon, and the low sites were searched hardest. The cell's lowest were relaxed again at 540 eV. A linear fit of ours, of the hybrids' energies to interatomic distances, then picked any further minima of charge +1 that a hybrid might put under the lowest, and up to three of those were converged too. One was passed over if it lay in another relaxed film, or if its own or a neighbour's undoing showed a gain in r²SCAN, or by that fit one of over half its depth in a hybrid. No value is the fit's. A formation energy has the Fermi level at the same method's conduction edge, with the atoms at rest, counts O from ½O₂ and H from ½H₂, and has Kumagai and Oba's correction for a charge's images, as the mean over the cell's converged structures at that charge. The level is the Fermi level at which the lowest forms that were found at the two charges tie, wherever they lie in the cell. It's counted from that edge, so one in the gap is negative. Lengths, charges and harmonic wavenumbers are r²SCAN's. In, Ga and Zn count as bonded to O within 2.65, 2.35 and 2.5 Å, and to H within 2.45, 2.2 and 2.25. A bond to O is broken or made if it passes that by 0.15 Å on both sides.", "film's_making": "The film is modelled by 8 cubic, periodic and stoichiometric cells of 168 atoms, with no surface and no hydrogen of their own. A learned potential cooled each from a melt, at 10 K/ps from 1,900 to 700 K, in a swollen box that it then released, which left it less dense, with wider voids. r²SCAN relaxed the cells to zero pressure, though a cube keeps a shear stress of about 1 GPa, and aged them: it put a vacancy (neutral, and +2) or a proton at each O, or a hydride beside each metal atom, relaxed, undid that and relaxed again, and kept any form that was over 0.04 eV lower with no O–O or metal–metal bond. A wider search can still find lower ones. A sputtered or ALD film isn't made so, and its structure may differ.", "known_errors": "In six cells of different compositions, r²SCAN's search for the proton went on with more starts at every O and about 70% more hops, which lowered the lowest site in one, by 0.06 eV. An anneal by a learned potential, of 32 ps at up to 900 K, then led to a deeper site in two, by 0.12 and 0.18 eV (9 and 15% of the long-range barrier), or in all six, by up to 0.5, if changes that span the cell count. None of those cells was of lowered density. Some of a site's depth in a hybrid may be a gain of the film's that r²SCAN lacks. The remaining tests were of defects at single sites in such films. Forms in five compositions were relaxed again in cells eight times as large, in r²SCAN at the lower cutoff and with no new search. Some bare vacancies then gave their electrons to the band, and fell by 0.4 to 1.5 eV (30% of r²SCAN's gap or more), so the small cell can hold forms that a film wouldn't. They were all three neutral ones whose filled level lay within 0.3 eV of the conduction edge, three of 13 from there to 0.7, and seven of nine at +1 within 0.6, but none of 13 deeper forms. With electrons kept at the defect, 39 levels moved by 0.05 eV (root mean square; 4% of that gap), and 81 formation energies by 0.06, but 20 others, in which more than five atoms move over 0.5 Å, by 0.18 (15%). At the same structures, 16 r²SCAN levels differed in VASP by 0.04 eV, and 40 formation energies by 0.07 (root mean squares; 3 and 5% of the gap). From each method's conduction edge, 29 levels lay on average 0.57 eV higher in r²SCAN than in the RPA with G₀W₀'s edge, and 0.40 higher in HSE06 (19 and 14% of G₀W₀'s gap). DD-PBE0's and HISS's differed from the RPA's by 2 and 5% of it (root mean squares), though their gaps are 17% wider. Those tests were made before the hydroxyl was searched at −1. With about twice the starts its energy stayed within 0.05 eV at 17 of 24 sites, fell at six, by up to 0.3 eV (about 25% of r²SCAN's gap), and rose at one, by 0.4. A site then also starts from the whole cell's other minima, which lowered about one in eight, by a median of 0.3 eV and up to 1.2. Others may be missed by as much. In cells eight times as large, 20 forms with two electrons trapped beside one H were relaxed again too. Five of the nine whose filled level lay over r²SCAN's conduction edge or within 0.3 eV of it gave them to the band, but none of 11 deeper ones. With their electrons kept, their levels moved by 0.05 eV (root mean square; 3% of r²SCAN's gap). With the hydroxyl, 13 r²SCAN levels differed in VASP by 0.02 eV (2% of the gap), and 11 lay on average 0.57 eV over the RPA's, HSE06's 0.36 over, DD-PBE0's 0.04 under and HISS's 0.06 over (19, 12, 1 and 2% of G₀W₀'s gap). The correction for images puts its whole charge at the H, which by a model of two point charges lowers its level by about 0.02 eV.", "lab_check": "We found no measured thermodynamic level or formation energy of this defect in an amorphous film, so those and their trends with composition are unchecked. r²SCAN and HSE06 make H a shallow donor in crystalline ZnO, In₂O₃ and β-Ga₂O₃, as H or muonium is observed to be, while DD-PBE0 and HISS put its (+1/−1) level 0.3 eV under β-Ga₂O₃'s conduction edge. In dense amorphous InGaZnO₄ each method makes the lowest H⁺ stabler than the lowest H⁻ up to the conduction edge, in all eight cells, and in HSE06 no neutral atom was stable at any of 58 sites, as measured carriers and muons imply. A hydroxyl beside two trapped electrons, which was searched after that check, is stabler than the cell's lowest H⁺ at the edge in one of them in DD-PBE0 and HISS, and in none in r²SCAN or HSE06. With no bar set, H⁻'s filled level there (at the 50 or so sites where it stood out from the valence band) was on average 27% shallower in HSE06 than a measured state that grows with H but may be OH's, and 3 to 6% deeper in HISS and DD-PBE0. Five of hydrogen's harmonic wavenumbers in crystalline ZnO and In₂O₃ were 5.3% from measured ones in r²SCAN (root mean square, with the stretches' anharmonicity taken out), which just misses our bar of 5%. HSE06's gap of amorphous InGaZnO₄ is 21% under measured ones, and DD-PBE0's and HISS's are 8 to 9% over.", "cell": {"name": "cell 1", "atoms": "In24 Ga24 Zn24 O96", "side_Å": 13.11, "film's_density_g/cm³": 5.53, "defects_per_cm³": "4e+20"}, "table_in_r²SCAN": {"columns": "the O and its metals; and at its lowest minimum, H's distances to that O and to the next in Å, the furthest move of an atom of the film in Å, and the energy. Energies are in eV, over the table's lowest.", "rows": ["72 In3Ga 0.989 1.91 0.5 1.28", "73 In2GaZn 0.999 1.75 1.9 0.63", "74 InGaZn 0.990 1.77 0.4 0.36", "75 InGaZn2 0.973 2.52 1.0 1.08", "76 InGaZn 0.993 1.73 0.8 0.00", "77 InGa2Zn 0.971 2.05 0.4 1.28", "78 In2Ga 0.985 2.17 0.4 1.64", "79 In2GaZn 0.968 2.36 0.5 0.23", "80 In2Zn 0.968 2.59 0.2 0.32", "81 In2Ga2 0.977 2.13 0.4 1.15", "82 InZn3 0.996 1.74 0.7 0.91", "83 InGaZn2 0.983 2.05 0.8 0.41", "84 In3Zn 1.050 1.46 0.7 1.32", "85 In2Zn2 0.983 1.86 0.8 0.70", "86 InGaZn2 0.978 2.16 0.4 0.44", "87 InGaZn 0.972 2.17 0.3 0.75", "88 InZn3 0.980 2.05 0.9 1.21", "89 GaZn2 0.974 2.28 0.5 0.35", "90 InGaZn 0.972 2.21 0.4 0.46", "91 InGaZn 1.046 1.49 0.9 0.14", "92 In2Zn2 0.969 2.36 1.1 0.42", "93 InGaZn2 0.971 2.67 0.3 1.24", "94 Ga2Zn 1.011 1.75 0.4 0.62", "95 In2Zn2 0.971 2.43 0.5 0.17", "96 InGaZn 0.969 2.41 0.3 0.34", "97 Ga2Zn 0.973 2.59 0.2 1.30", "98 Ga2Zn 0.971 2.84 0.2 1.22", "99 In3Zn 0.973 2.06 0.8 0.28", "100 In3Zn 0.993 1.74 0.8 0.52", "101 InGaZn 0.972 2.29 0.2 0.58", "102 GaZn3 0.975 2.64 0.9 1.66", "103 InGaZn 0.982 1.85 0.5 0.24", "104 In3Zn 0.991 1.71 1.2 0.49", "105 In2GaZn 0.979 2.30 0.8 0.73", "106 In3Zn 0.976 1.98 1.0 0.86", "107 InGaZn2 0.991 1.86 0.8 1.10", "108 In4 0.975 2.27 0.7 1.11", "109 Ga2Zn 1.026 1.56 1.0 0.39", "110 GaZn2 0.977 2.18 0.7 0.53", "111 InGa2 0.981 1.92 0.5 0.06", "112 InGa2 1.007 1.63 1.3 0.30", "113 InGa2Zn 1.018 1.54 1.2 0.72", "114 In2GaZn 0.975 2.19 0.6 1.16", "115 InGa2 0.986 1.89 0.3 0.63", "116 In2Zn2 0.969 2.48 0.6 0.79", "117 InZn3 0.999 1.74 1.1 0.61", "118 In2Ga 0.970 2.38 1.4 0.19", "119 InGaZn 1.018 1.60 0.5 0.78", "120 InGa2 0.974 2.26 0.5 0.88", "121 In2Zn2 1.001 1.62 0.7 0.57", "122 InGa2Zn 0.984 1.87 1.5 0.58", "123 InGaZn 0.970 2.81 0.3 0.23", "124 In2Zn2 1.009 1.56 0.9 0.50", "125 In3 0.972 2.42 0.3 0.41", "126 InGaZn2 0.970 2.27 1.1 0.81", "127 InGaZn 1.037 1.53 0.7 0.40", "128 In2Ga 1.008 1.74 0.3 0.93", "129 Ga3 0.980 2.09 0.8 0.67", "130 Ga2Zn 0.974 2.70 0.3 1.26", "131 InGa2 0.971 2.26 0.3 1.47", "132 InGa2 1.029 1.56 1.0 0.44", "133 Ga2Zn 0.972 2.66 0.2 1.35", "134 Ga3 1.021 1.57 0.9 0.06", "135 Ga2Zn 0.988 2.08 1.1 0.93", "136 In3Ga 0.976 2.24 0.5 0.84", "137 In3 0.979 1.97 0.4 0.35", "138 GaZn3 0.991 1.86 2.0 0.92", "139 InGa2 1.064 1.41 0.3 0.82", "140 Ga3 0.985 2.12 0.2 1.54", "141 In2Ga 0.970 2.75 0.4 1.22", "142 In2Zn 0.970 2.70 0.2 0.10", "143 InGa2 0.971 2.57 0.4 0.76", "144 InZn3 1.004 1.60 1.6 0.20", "145 In3Ga 0.968 2.29 0.7 0.78", "146 InGaZn 0.988 1.77 1.9 0.37", "147 In3Zn 0.998 1.60 0.4 0.63", "148 InGaZn2 1.040 1.52 0.6 0.59", "149 InGaZn 0.983 2.11 0.4 0.69", "150 In2GaZn 0.981 2.18 0.6 0.77", "151 In2Zn2 1.003 1.63 0.8 0.62", "152 In2GaZn 0.994 1.71 0.7 0.23", "153 InGa2Zn 0.982 2.19 0.4 1.26", "154 InGa2 0.987 1.86 0.5 0.89", "155 InGaZn 0.993 1.77 1.2 0.38", "156 In2Zn2 0.974 2.07 0.7 0.80", "157 In2Ga 0.965 2.56 1.4 0.05", "158 In2Ga 0.971 2.18 0.3 0.47", "159 In2Zn 0.991 1.73 0.5 0.19", "160 InGaZn 0.974 2.34 0.3 0.74", "161 In3Zn 0.983 1.72 0.4 0.93", "162 In2Zn2 0.982 1.90 1.1 0.35", "164 InGaZn 0.988 1.95 0.5 0.51", "165 InGa2Zn 1.012 1.67 0.7 1.98", "166 InGa2 1.008 1.66 0.9 0.27", "167 InGaZn 1.025 1.55 0.3 0.11"], "mean_eV": 0.69, "standard_deviation_eV": 0.42, "mean_by_metals_eV": {"In2Zn": "0.20 at 3 sites", "InGaZn": "0.42 at 17 sites", "In2Zn2": "0.55 at 9 sites", "In2GaZn": "0.62 at 6 sites", "InGa2": "0.65 at 10 sites", "In3Zn": "0.72 at 7 sites", "InZn3": "0.73 at 4 sites", "In2Ga": "0.75 at 6 sites", "Ga3": "0.76 at 3 sites", "InGaZn2": "0.81 at 7 sites", "In3Ga": "0.97 at 3 sites", "Ga2Zn": "1.01 at 7 sites", "InGa2Zn": "1.16 at 5 sites"}}, "O_on_which_no_minimum_was_kept": {"Ga2Zn": 1}, "cell's_gap_eV": {"r²SCAN": 1.36, "HSE06": 2.53, "DD-PBE0": 3.64, "HISS": 3.42, "HSE06, relaxed": 2.61}, "lowest_at_charge_+1": [{"site": "O 76 (InGaZn)", "its_metals_in_the_perfect_film_(and_how_many_O_each_has)": "Ga at 1.81 Å (4 O), Zn at 1.88 Å (4 O), In at 2.10 Å (6 O)", "hydrogen_is": "a hydroxyl", "hydrogen": [{"nearest_O_Å": 0.993, "next_O_Å": 1.73, "between_those_O_Å": 2.66, "nearest_O's_metals": "Zn at 2.01 Å (4 O), Ga at 2.08 Å (5 O), In at 2.26 Å (6 O)", "Bader_charge_e": 0.62}], "H's_wavenumbers_cm⁻¹": [3200, 1081, 972], "film's_change": {"furthest_move": "Zn by 0.80 Å", "move_over_0.5_Å": "1 Zn and 1 O", "bonds_broken": "2 Zn–O", "bonds_made": "1 Ga–O and 1 Zn–O"}, "atoms_within_3.5_Å_xyz": "H 0.00 0.00 0.00; O -0.66 -0.67 -0.31; O 0.82 1.52 -0.05; Zn -1.96 0.63 -1.12; Ga 0.20 -1.20 -2.14; O 1.91 -0.94 -1.50; In -1.60 -1.83 1.39; O -2.20 0.06 1.86; O -0.78 0.29 -2.76; Zn 2.27 1.04 -1.48; O 2.41 -0.49 1.68; Ga -0.25 3.01 -0.01; In 2.34 1.59 1.48; Zn -1.19 1.62 2.51; O -1.61 2.66 -1.25; Zn 1.08 -0.74 3.09; O 0.61 1.20 3.14", "formation_energy_eV": {"r²SCAN": -0.99, "HSE06": -0.84, "DD-PBE0": -0.39, "HISS": -0.54, "HSE06, relaxed": -0.81}}, {"site": "O 157 (In2Ga)", "its_metals_in_the_perfect_film_(and_how_many_O_each_has)": "Ga at 1.89 Å (5 O), In at 2.08 Å (6 O), In at 2.20 Å (6 O)", "hydrogen_is": "a hydroxyl", "hydrogen": [{"nearest_O_Å": 0.965, "next_O_Å": 2.54, "between_those_O_Å": 3.12, "nearest_O's_metals": "In at 2.19 Å (6 O), In at 2.20 Å (6 O)", "Bader_charge_e": 0.58}], "H's_wavenumbers_cm⁻¹": [3773, 836, 609], "film's_change": {"furthest_move": "O by 1.40 Å", "move_over_0.5_Å": "3 O", "bonds_broken": "1 In–O and 1 Ga–O", "bonds_made": "2 In–O"}, "atoms_within_3.5_Å_xyz": "H 0.00 0.00 0.00; O -0.86 -0.31 -0.31; O 2.06 -1.36 -0.57; O 0.33 -1.92 1.90; In -1.73 -1.86 0.98; In -0.74 -1.65 -2.04; Ga 1.26 -2.62 0.48; O -0.34 -3.11 -0.39; O -2.76 -1.76 -1.09; O 0.97 -1.09 -3.18", "formation_energy_eV": {"r²SCAN": -0.93, "HSE06": -0.76, "DD-PBE0": -0.32, "HISS": -0.47, "HSE06, relaxed": -0.76}}, {"site": "O 111 (InGa2)", "its_metals_in_the_perfect_film_(and_how_many_O_each_has)": "Ga at 1.81 Å (4 O), Ga at 1.90 Å (4 O), In at 2.14 Å (6 O)", "hydrogen_is": "a hydroxyl", "hydrogen": [{"nearest_O_Å": 0.981, "next_O_Å": 1.92, "between_those_O_Å": 2.86, "nearest_O's_metals": "Ga at 1.87 Å (4 O), In at 2.22 Å (6 O)", "Bader_charge_e": 0.62}], "H's_wavenumbers_cm⁻¹": [3444, 1053, 806], "film's_change": {"furthest_move": "Ga by 0.53 Å", "move_over_0.5_Å": "1 Ga", "bonds_broken": "1 Ga–O", "bonds_made": "1 Ga–O"}, "atoms_within_3.5_Å_xyz": "H 0.00 0.00 0.00; O 0.76 -0.27 -0.56; O -1.43 1.08 0.69; Ga 1.47 -1.91 0.00; O 0.54 -2.03 1.61; In 0.23 -0.09 -2.71; Ga -0.39 2.57 1.04; O 1.43 2.24 0.91; Zn -2.19 1.53 -1.08; Ga 2.11 1.83 -0.79; O -1.82 -0.03 -2.26; O 1.04 1.80 -2.27; Ga -2.65 0.33 1.90; O 0.69 -3.23 -1.02", "formation_energy_eV": {"r²SCAN": -0.93, "HSE06": -0.73, "DD-PBE0": -0.27, "HISS": -0.39, "HSE06, relaxed": -0.68}}, {"site": "O 134 (Ga3)", "its_metals_in_the_perfect_film_(and_how_many_O_each_has)": "Ga at 1.82 Å (4 O), Ga at 1.85 Å (5 O), Ga at 2.10 Å (5 O)", "hydrogen_is": "a hydroxyl", "hydrogen": [{"nearest_O_Å": 1.021, "next_O_Å": 1.57, "between_those_O_Å": 2.58, "nearest_O's_metals": "Ga at 1.86 Å (4 O), Ga at 1.92 Å (5 O)", "Bader_charge_e": 0.64}], "H's_wavenumbers_cm⁻¹": [2651, 1352, 973], "film's_change": {"furthest_move": "O by 0.89 Å", "move_over_0.5_Å": "1 O", "bonds_broken": "1 Ga–O"}, "atoms_within_3.5_Å_xyz": "H 0.00 0.00 0.00; O -0.22 -0.99 -0.12; O 0.31 1.47 0.47; Ga -0.44 -1.63 1.62; Ga -1.28 -1.12 -1.72; O -0.65 0.55 -2.33; O 0.54 -0.47 2.66; In 1.79 1.15 1.90; Zn -1.19 2.29 1.42; Zn -1.88 1.98 -1.44; Ga 1.13 2.88 -0.65; O -2.72 1.83 0.26; O -3.05 -0.87 -1.04; Ga 1.01 1.08 -3.10", "formation_energy_eV": {"r²SCAN": -0.93, "HSE06": -0.77, "DD-PBE0": -0.34, "HISS": -0.54, "HSE06, relaxed": -0.73}}], "lowest_H⁻_at_charge_−1,_from_171_starts": [{"hydrogen_is": "H on metal", "hydrogen": [{"nearest_O_Å": 2.619, "its_metals": "Zn at 1.75 Å (4 O), In at 1.95 Å (5 O)", "Bader_charge_e": -0.47}], "H's_wavenumbers_cm⁻¹": [1444, 751, 639], "film's_change": {"furthest_move": "In by 0.87 Å", "move_over_0.5_Å": "1 In and 3 O", "bonds_broken": "2 In–O and 1 Ga–O", "bonds_made": "2 In–O"}, "atoms_within_3.5_Å_xyz": "H 0.00 0.00 0.00; Zn 0.84 -1.47 0.45; In -1.42 1.24 -0.52; O 1.26 -1.67 -1.58; O -0.06 -1.26 2.33; Ga 0.33 -0.45 -2.60; O -2.61 -0.32 0.39; Zn -1.71 -0.15 2.11; O 2.71 -0.62 0.39; O -1.26 0.41 -2.54; O 0.02 2.76 -0.92; O -1.56 1.86 1.89; O 1.76 0.77 -2.40; Ga 3.00 -0.53 -1.47", "formation_energy_eV": {"r²SCAN": 0.86, "HSE06": 0.71, "DD-PBE0": 0.26, "HISS": 0.39, "HSE06, relaxed": 0.68}}, {"hydrogen_is": "H on metal", "hydrogen": [{"nearest_O_Å": 2.464, "its_metals": "In at 1.72 Å (4 O)", "Bader_charge_e": -0.32}], "H's_wavenumbers_cm⁻¹": [1786, 585, 375], "film's_change": {"furthest_move": "O by 1.88 Å", "move_over_0.5_Å": "4 O and 1 In", "bonds_broken": "3 In–O and 1 Ga–O", "bonds_made": "1 In–O and 1 Zn–O"}, "atoms_within_3.5_Å_xyz": "H 0.00 0.00 0.00; In -1.38 1.02 0.13; O 2.44 0.31 0.21; Zn 1.69 0.45 2.00; In 1.73 2.02 -0.63; O -0.18 2.90 -0.60; O -2.85 -0.54 0.72; O -1.53 2.29 1.85; O 0.34 -0.07 3.31; O 1.87 1.08 -2.57; O 1.51 2.47 1.88", "formation_energy_eV": {"r²SCAN": 0.94, "HSE06": 0.69, "DD-PBE0": 0.21, "HISS": 0.26, "HSE06, relaxed": 0.65}, "notes": ["It came from the search at a single site, whose runs are in that one's record.", "The film doesn't go back once this form is undone, but in r²SCAN stays 0.97 eV over where it began, which could hide a gain of its own."]}, {"hydrogen_is": "H on metal", "hydrogen": [{"nearest_O_Å": 2.615, "its_metals": "Zn at 1.76 Å (3 O), Zn at 1.77 Å (3 O), In at 2.20 Å (5 O)", "Bader_charge_e": -0.47}], "H's_wavenumbers_cm⁻¹": [1374, 840, 670], "film's_change": {"furthest_move": "O by 1.70 Å", "move_over_0.5_Å": "6 O, 1 Ga, 2 In and 1 Zn", "bonds_broken": "3 In–O and 3 Zn–O", "bonds_made": "3 In–O, 1 Ga–O and 2 Zn–O"}, "atoms_within_3.5_Å_xyz": "H 0.00 0.00 0.00; Zn 1.16 0.90 0.98; Zn -0.31 -1.04 -1.40; In -1.83 0.79 0.93; O -1.34 2.14 -0.69; O -1.11 -2.47 -0.41; O 0.03 1.12 2.54; O 2.79 0.50 0.02; O 0.60 -1.86 2.17; O -2.92 -0.17 -0.62; O -0.79 -0.04 -2.95; O 1.38 -1.94 -2.05; Zn 2.87 -0.87 -1.26; Ga -0.35 -3.05 1.18; O -2.04 -0.43 2.58; O 1.78 2.83 0.66; Zn 2.53 -1.47 1.91", "formation_energy_eV": {"r²SCAN": 0.96, "HSE06": 0.74, "DD-PBE0": 0.27, "HISS": 0.4, "HSE06, relaxed": 0.69}}], "level_(+1/−1)_with_H⁻_alone_at_−1,_from_the_conduction_edge_eV": {"r²SCAN": 0.93, "HSE06": 0.77, "DD-PBE0": 0.3, "HISS": 0.4, "HSE06, relaxed": 0.73}, "methods_agree_on_its_sign": true, "lowest_hydroxyls_beside_two_trapped_electrons_at_charge_−1,_from_386_starts": [{"hydrogen_is": "a hydroxyl", "hydrogen": [{"nearest_O_Å": 0.989, "next_O_Å": 1.82, "between_those_O_Å": 2.8, "nearest_O's_metals": "In at 2.18 Å (6 O), In at 2.40 Å (5 O), In at 2.40 Å (5 O)", "Bader_charge_e": 0.61}], "trapped_electrons": {"of_the_highest_filled_level": "Ga with 3 O has 22% (and gains 0.66 e), In with 5 O has 16% (and gains 0.44 e)", "closest_of_those_metals": "Ga–In at 2.67 Å, against 3.40 in the perfect film"}, "H's_wavenumbers_cm⁻¹": [3276, 1032, 957], "film's_change": {"furthest_move": "O by 1.79 Å", "move_over_0.5_Å": "2 O", "bonds_broken": "1 Ga–O and 1 Zn–O", "bonds_made": "1 In–O and 1 Zn–O"}, "atoms_within_3.5_Å_xyz": "H 0.00 0.00 0.00; O -0.41 -0.56 0.71; O 0.56 0.87 -1.49; In -1.48 0.84 2.00; Ga 0.19 -0.52 -2.61; In -2.45 -1.26 -0.32; O -2.72 0.74 0.31; O -1.35 -1.31 -2.13; In 1.21 -2.15 1.48; O 0.26 2.23 2.04; O 1.99 -0.34 2.38; Zn 2.43 1.52 -1.59; O 1.42 -1.96 -2.24; O 3.01 -1.69 0.21", "formation_energy_eV": {"r²SCAN": 0.07, "HSE06": -0.14, "DD-PBE0": -0.58, "HISS": -0.4, "HSE06, relaxed": -0.18}, "notes": ["The film doesn't go back once this form is undone, but in r²SCAN stays 0.46 eV over where it began, which could hide a gain of its own."]}, {"hydrogen_is": "a hydroxyl", "hydrogen": [{"nearest_O_Å": 0.968, "next_O_Å": 2.81, "between_those_O_Å": 2.67, "nearest_O's_metals": "Zn at 2.04 Å (4 O), In at 2.35 Å (5 O)", "Bader_charge_e": 0.56}], "trapped_electrons": {"of_the_highest_filled_level": "In with 4 O has 32% (and gains 0.85 e), In with 5 O has 7% (and gains 0.19 e)", "closest_of_those_metals": "In–In at 2.98 Å, against 3.28 in the perfect film"}, "H's_wavenumbers_cm⁻¹": [3730, 796, 702], "film's_change": {"furthest_move": "O by 2.58 Å", "move_over_0.5_Å": "9 O, 2 Ga, 1 In and 1 Zn", "bonds_broken": "5 In–O, 3 Ga–O and 1 Zn–O", "bonds_made": "3 In–O, 2 Ga–O and 2 Zn–O"}, "atoms_within_3.5_Å_xyz": "H 0.00 0.00 0.00; O 0.56 0.79 -0.07; Zn -0.48 2.04 -1.30; In 0.45 1.54 2.15; Ga 2.66 -0.15 0.46; Zn 1.37 0.03 -2.43; O 1.83 -0.03 2.12; O -2.42 1.57 -1.00; O 2.67 -0.80 -1.27; O -0.18 1.10 -2.97", "formation_energy_eV": {"r²SCAN": 0.19, "HSE06": -0.04, "DD-PBE0": -0.49, "HISS": -0.37, "HSE06, relaxed": -0.06}}], "that_level_with_the_lower_of_H⁻_and_a_hydroxyl_beside_two_trapped_electrons_eV": {"r²SCAN": 0.53, "HSE06": 0.35, "DD-PBE0": -0.09, "HISS": 0.07, "HSE06, relaxed": 0.31}, "methods_agree_on_that_one's_sign": false, "notes": ["The defect was undone at 78 minima of charge +1, and the film gained under 0.05 eV at each."], "run_times": ["rough r²SCAN relaxations of a search, in our DFT code, 21 runs (168 to 169 atoms): 42 to 526 s each on 8 vCPUs (AMD EPYC).", "rough r²SCAN relaxations of a search, in our DFT code, 57 runs (169 atoms): 9 to 63 s each on one H200.", "r²SCAN single points at the search's sites, with the search for lower states, in our DFT code, 4 runs (169 atoms): 86 to 98 s each on one H200.", "r²SCAN relaxation and single point, in our DFT code, 11 runs (168 to 169 atoms): 12 to 22 s each on one H200.", "single points in HSE06, DD-PBE0, HISS, with the search for lower states, in our DFT code, 22 runs (168 to 169 atoms): 38 to 67 s each on one H200.", "HSE06 relaxation and single point, in our DFT code, 11 runs (168 to 169 atoms): 20 to 28 s each on one H200.", "single points in r²SCAN, HSE06, DD-PBE0, HISS, with the search for lower states, in our DFT code (168 atoms): 120 s on one H200.", "single points in HSE06, with the search for lower states, in our DFT code (168 atoms): 39 s on one H200.", "the whole cell's rough r²SCAN force constants, by finite differences, in our DFT code, 6 runs (169 atoms): 143 to 179 s each on one H100.", "the whole cell's rough r²SCAN force constants, by finite differences, in our DFT code, 18 runs (169 atoms): 126 to 185 s each on one H200.", "r²SCAN saddle search and single point, in our DFT code, 11 runs (169 atoms): 13 to 18 s each on one H200.", "HSE06 saddle search and single point, in our DFT code, 10 runs (169 atoms): 27 to 115 s each on one H200.", "the molecule H₂ in each method, in our DFT code (2 atoms): 53 s on one H200.", "r²SCAN saddle search and single point, in our DFT code, 5 runs (169 atoms): 201 to 541 s each on 8 vCPUs (AMD EPYC, Intel Xeon).", "single points in HSE06, DD-PBE0, HISS, with the search for lower states, in our DFT code, 7 runs (169 atoms): 40 to 64 s each on one H100.", "HSE06 saddle search and single point, in our DFT code, 5 runs (169 atoms): 31 to 35 s each on one H100.", "r²SCAN force constants by finite differences, in our DFT code, 10 runs (169 atoms): 13 to 20 s each on one H200.", "rough r²SCAN relaxations of a search, in our DFT code, 102 runs (168 to 169 atoms): 112 to 3,743 s each on 4 vCPUs (AMD EPYC, Intel Xeon).", "r²SCAN relaxation and single point, in our DFT code, 4 runs (168 to 169 atoms): 160 to 199 s each on 8 vCPUs (AMD EPYC).", "HSE06 relaxation and single point, in our DFT code, 2 runs (169 atoms): 28 to 30 s each on one H100.", "r²SCAN force constants by finite differences, in our DFT code, 2 runs (169 atoms): 348 to 398 s each on 8 vCPUs (AMD EPYC)."]}